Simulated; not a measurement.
{"step": "AlCl3* → AlCl2* + Cl*", "covered_by": "F*, 24 in the cell, or 17.5 a nm²", "face": "γ-TiAl(110)", "about": "Part of a network of reactions for the thermal atomic layer deposition of TiAl on itself. The slab was cut from the crystal at rev-vdW-DF2's lattice (a = 2.808, c = 4.064 Å), and is 8.4 Å thick, with its lowest 57% of atoms held and Al outermost. Its indices are those of the usual four-atom cell, whose a is √2 times that one. In rev-vdW-DF2 it had the lowest surface energy, by only 1 to 3%, of 8 endings of 5 low-index faces that aren't polar, each in its smallest cell, at chemical potentials midway between those of the film's equilibria with its two neighbouring solids. In rev-vdW-DF2's tests of this slab with Cl, CO and an adatom, a finer k-mesh than the energies' moved an energy of adsorption by up to 0.02 eV (1.3%), a wider cell (where the site was the same) by 0.02 eV (1.4%), and more held layers by 0.09 eV (6.0%), where the percentages are of those energies' mean size. The film is taken to be this form of the crystal, though it may grow in another, or be amorphous. The clean slab has no moment in rev-vdW-DF2, but r²SCAN+rVV10 has a magnetic state that is 5 meV an atom lower, which isn't used.", "method": "Plane-wave PAW DFT in our DFT code. rev-vdW-DF2 made the structures and vibrations, from starts that learned potentials proposed, and r²SCAN+rVV10, optB88-vdW and RPBE are single points on those structures. optB88-vdW is close kin to rev-vdW-DF2, so their agreement shows little. RPBE has no dispersion, so it binds large fragments too weakly, to the slab and to each other. A star marks what is adsorbed. Energies are electronic, with no zero-point energy unless they say so. PET-MAD ran with D3 dispersion. The slab is Al48Ti36, with its lowest 48 atoms held, in a cell of 1.37 nm² by 27.5 Å, with a dipole correction. Its k-mesh is 2×2 shifted for structures and 3×3 for energies, which are extrapolated from a Gaussian smearing of 0.2 eV. Each energy had a search for lower electronic states. rev-vdW-DF2's also tested for a magnet, and the other methods have spin only where it found one. In a bond or a structure the slab's atoms are marked (s) and the layer's (l), and z is from the slab's highest atom under the layer alone. Atoms count as bonded within 1.22 times the sum of their covalent radii plus 0.1 Å, and hollows of different stacking aren't told apart. Wavenumbers are with the slab held still, so by the reduced mass the stretch of a bond to one of its atoms is too low, by up to about half where that atom is much the lighter. The layer is held still too, so the stretch of a heavy atom's bond to one of its light atoms can be several times too low. The layer's copies are spectators, and whatever the equation names is added to them. Every structure has that same count, which stay whole on the slab but are arranged anew, and its energy is taken against the layer alone, as its own search arranged it, which needn't be the lowest way. What is added can squeeze the spectators into the rest of a small cell, which can cost more than on a wide face at this coverage. Only a metal atom that is added, bare or in a complex, may bond to spectators, and not if one of its ligands is their like. Any other bond to one counts as another species, and so as another step. Whether such a layer would form, or last at a process's temperature, isn't tested here. Each reactant and product is at its lowest found, in a cell of its own with the whole layer. But AlCl3* was sought by landing the free molecule, so a lower form may lie behind a barrier. A path may pass through such a form, and the values still count from the given one.", "the_layer_alone_in_rev-vdW-DF2": {"copies_by_their_bonds": {"F to 2 Al": 16, "F to 1 Al and 2 Ti": 8}, "copies_under_a_slab_atom": 2, "it_rebuilds_the_face": "It moves atoms of the slab by up to about 1.3 Å."}, "search": "The learned potential PET-MAD began 18 scans and 40 guesses with the bonds half made, tried tops in 64 further arrangements of the spectators, and refined the lowest. DFT tried 3 of its lowest paths, and a lower one may exist. Moves between sites, of the spectators too, are taken to be faster than the step.", "known_errors": ["Against 15 barriers of small molecules on Ru, Rh, Ir and NiAl, derived from measurements (three are those of functionals that match molecular beams, one of them RPBE), the mean absolute error was 0.41 eV (46% of the mean size) in rev-vdW-DF2, 0.50 (55%) in r²SCAN+rVV10, 0.35 (39%) in optB88-vdW and 0.16 (18%) in RPBE. On average rev-vdW-DF2 put the 7 from the gas 0.56 eV (77%) too low, the 5 splittings on the surface 0.29 eV (31%) too low and the 3 recombinations 0.28 eV (22%) too high. In rev-vdW-DF2, 29 differences between them of over 0.2 eV (0.87 on average) were 58% off, and 86% had the right sign. So rev-vdW-DF2 missed our pass mark (0.2 eV and 25%, with differences under 50% off and 85% right in sign). RPBE met it. Trends between faces are barely tested. No measured case had a halogen, a precursor or a large ligand, or was on Mo or a silicide.", "In all 26 whole reactions that were checked against tabulated enthalpies (of metal halides, carbonyls and RuO₄), all four methods put the way from the gaseous precursor to the film too far uphill, by a mean 1.6 to 1.9 eV a molecule (47% to 57% of the mean size). Their spread doesn't show this error, and how it's shared among the steps is unknown.", "That check is of clean faces. Among spectators only two values were checked, water's binding among O on Ru and CO's barrier to burning among O on Rh (with 0.44 of a layer, against the measured 0.5), and the mean absolute error was 0.18 eV (20% of the mean size) in rev-vdW-DF2, 0.33 (37%) in r²SCAN+rVV10, 0.18 (21%) in optB88-vdW and 0.27 (30%) in RPBE. These are too few for a pass.", "A lower arrangement may exist. A fragment that is no step's reactant has seldom had such a start.", "Of 161 random states and tops on covered faces, a search twice as long from another seed found one lower by over 0.1 eV for 29 (18%), by 1.12 eV at most, and only a higher one for 25. It found one for 1 of the 2 that had none.", "In 14 random cases with no spin in the narrower cells, VASP's r²SCAN+rVV10 gave the saddles' heights over their two ends within 0.008 eV of this program's on average (1.0% of their mean size), and 0.04 eV at worst."], "outcome": "The top is a saddle that was converged on DFT's forces, with a negative curvature along its mode. DFT relaxations from its two sides gave the structures before and after it. Those could stop at 0.05 eV/Å, so either may be a shelf and no true minimum.", "top_above_the_reactants_eV": {"covered": {"rev-vdW-DF2": 0.47, "r²SCAN+rVV10": 0.47, "optB88-vdW": 0.39, "RPBE": 0.62, "range": "0.23 eV, 47% of their mean size (0.08 eV without RPBE)"}, "clean": {"rev-vdW-DF2": 0.22, "r²SCAN+rVV10": 0.28, "optB88-vdW": 0.23, "RPBE": 0.25}}, "top_above_the_free_molecule_eV": {"covered": {"rev-vdW-DF2": -1.2, "r²SCAN+rVV10": -1.57, "optB88-vdW": -1.4, "RPBE": -0.53, "range": "1.04 eV, 89% of their mean size (0.37 eV without RPBE)", "signs": "agree"}, "clean": {"rev-vdW-DF2": -1.78, "r²SCAN+rVV10": -1.85, "optB88-vdW": -1.76, "RPBE": -0.97}}, "rise_of_the_top_from_the_clean_face_eV": {"rev-vdW-DF2": 0.58, "r²SCAN+rVV10": 0.28, "optB88-vdW": 0.37, "RPBE": 0.44, "range": "0.30 eV, 72% of their mean size (0.30 eV without RPBE)", "signs": "agree"}, "rates": {"about": "By transition-state theory, at kT/h over the highest in free energy of the top and the two sides, with no tunnelling, diffusion or count of equivalent paths. Where two fragments meet, a constant is per site, and is to be multiplied by both coverages. The adsorbate's atoms vibrate harmonically on a rigid slab, with imaginary modes and those under 50 cm⁻¹ raised to that, which understates the entropy of what is loosely bound. They leave out the layer's own vibrations and the entropy of its arrangements. The products apart have no energy here, so no rise to them is counted.", "°C": [200, 300, 400], "forward": {"rev-vdW-DF2_zero_point_change_to_the_top_eV": -0.01, "rev-vdW-DF2_prefactor_over_the_top_at_300_°C_per_s": "1.6e+12", "log10_rate_constant_per_s": {"rev-vdW-DF2": [7.3, 8.2, 8.8], "r²SCAN+rVV10": [7.3, 8.1, 8.7], "optB88-vdW": [8.2, 8.9, 9.4], "RPBE": [5.7, 6.8, 7.6], "range": [2.5, 2.1, 1.8], "range_without_RPBE": [0.9, 0.8, 0.7]}}, "from_the_gas": {"about": "Of an ideal gas that is trapped at every collision, and then either leaves or takes this step, on 15 sites a nm². It assumes a free way to where the path begins, which may be a ready hole in the layer, so the real chance may be orders of magnitude lower.", "collisions_per_site_and_s_at_10_Pa": [7000.0, 6400.0, 5900.0], "log10_chance_per_collision_if_the_way_in_is_free": {"rev-vdW-DF2": [0.0, 0.0, 0.0], "r²SCAN+rVV10": [0.0, 0.0, 0.0], "optB88-vdW": [0.0, 0.0, 0.0], "RPBE": [-0.3, -0.8, -1.2], "range": [0.3, 0.8, 1.2], "range_without_RPBE": [0.0, 0.0, 0.0]}}}, "in_rev-vdW-DF2": {"apart": {"AlCl3*": "Al to 1 Al; Cl to 1 Al; Al to a spectator's F"}, "along_the_path": {"before": {"eV_against_the_top_on_the_structures_mesh": -0.48, "parting_Al1–Cl2_Å": 2.26, "bonded": "Al to 1 Al; Cl to 1 Al; Al to a spectator's F"}, "top": {"eV_against_the_top_on_the_structures_mesh": 0.0, "parting_Al1–Cl2_Å": 2.46, "bonded": "Al to 1 Al; Cl to 1 Al; Al to a spectator's F"}, "after": {"eV_against_the_top_on_the_structures_mesh": -0.65, "parting_Al1–Cl2_Å": 4.26, "bonded": "Cl to 1 Al; Al to a spectator's F (×2)"}}, "at_the_top": {"bonds_to_the_slab_Å": {"Al1–Al(s)": [3.06], "Cl2–Al(s)": [2.28]}, "own_bonds_Å": {"Al1–Cl2": 2.46, "Al1–Cl3": 2.08, "Al1–Cl4": 2.1}, "bader_charge_e": 0.09, "bader_charges_e": {"Al1": 2.44, "Cl2": -0.78, "Cl3": -0.78, "Cl4": -0.78}, "work_function_eV": {"the_layer_alone": 5.05, "with_it": 5.38}, "wavenumbers_cm-1": "22 47 76 100 110 139 157 168 282 301 521 601", "to_the_nearest_spectators_Å": ["Al1–F(l) 1.78", "Al1–F(l) 2.53", "Cl2–F(l) 2.95"], "structure_Å": "Al1 0.00 0.00 2.99; Cl2 2.37 -0.66 2.81; Cl3 -0.91 -1.24 4.39; Cl4 0.20 2.08 3.21; Al(s) 1.73 -0.86 0.63; F(l) 0.03 -0.77 1.39; F(l) -2.09 0.61 1.71; F(l) 1.85 -2.64 0.69"}}, "notes": ["AlCl3* is bound differently on the clean face (Al to 4 Al and 1 Ti; Cl to 1 Al (×2)), so the two faces' values are of unlike states.", "The two faces' tops are bound in unlike ways, so their difference includes a change of path."], "doubts": ["The barrier to getting through the layer from the gas has no estimate here, and may be what limits this step.", "Some of these results are doubtful; see the notes after them."], "notes_on_the_results": {"doubts": ["AlCl3*, with the layer, moves an atom of the slab by about 1.57 Å, so it doesn't simply lie on the face as that was cut.", "In rev-vdW-DF2 1 of 8 starts of AlCl3* didn't stay as they were. The lowest of those moved an atom of the surface by 1.9 Å, 1.34 eV above the given state.", "On a rigid slab the saddle has no imaginary mode, so its lowest one is left out of the rates.", "The top, with the layer, moves an atom of the slab by about 1.6 Å, so it doesn't simply lie on the face as that was cut."]}, "run_times": ["a search for a fragment's layers with the learned potential PET-MAD (116 atoms): 7,707 s on 16 vCPUs (AMD EPYC).", "anneals by molecular dynamics, and relaxations with a learned potential, and not DFT (108 atoms): 77 s on one shared H100.", "relaxations with a learned potential, and not DFT (108 atoms): 2 s on one shared H100.", "rev-vdW-DF2 relaxation of a slab in our DFT code, 5 runs (108 atoms): 86 to 213 s each on 16 vCPUs (AMD EPYC, Intel Xeon).", "rev-vdW-DF2 single point on a slab in our DFT code, with a search for lower electronic states, 6 runs (108 to 112 atoms): 22 to 1,550 s each on 16 vCPUs (AMD EPYC, Intel Xeon).", "a search for a fragment's poses with the learned potential PET-MAD (88 atoms): 583 s on 16 vCPUs (AMD EPYC).", "a search for a step's saddles with the learned potential PET-MAD, 2 runs (88 to 112 atoms): 718 to 1,570 s each on 16 vCPUs (AMD EPYC, Intel Xeon).", "a search for a fragment's poses among spectators with the learned potential PET-MAD (112 atoms): 2,611 s on 16 vCPUs (AMD EPYC).", "rev-vdW-DF2 search for a saddle and its ends in our DFT code, with the learned potential PET-MAD choosing the steps (112 atoms): 1,304 s on 16 vCPUs (Intel Xeon).", "r²SCAN+rVV10 single point on a slab in our DFT code, with a search for lower electronic states, 3 runs (108 to 112 atoms): 383 to 893 s each on 16 vCPUs (Intel Xeon).", "optB88-vdW single point on a slab in our DFT code, with a search for lower electronic states, 3 runs (108 to 112 atoms): 52 to 69 s each on 16 vCPUs (AMD EPYC).", "RPBE single point on a slab in our DFT code, with a search for lower electronic states, 3 runs (108 to 112 atoms): 53 to 73 s each on 16 vCPUs (AMD EPYC, Intel Xeon).", "rev-vdW-DF2 force constants of an adsorbate by finite differences in our DFT code (112 atoms): 852 s on 16 vCPUs (Intel Xeon)."]}